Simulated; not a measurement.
{"conductor": "Cu (fcc)", "space_group": "Fm-3m (225)", "shape": "a free-standing (100) film", "atoms_in_the_bare_cut's_repeat": "Cu6", "cover_on_the_upper_face": "N", "nominal_thickness_nm_at_r²SCAN's_lattice": 1.07, "series": ["The (100) films of Cu (fcc), with N on the upper face", "Covers on the 1.07 nm (100) film of Cu (fcc)"], "about": "The ballistic conductance counts the channels that are open along the current, with the atoms at rest. It's the most that this perfect periodic structure could pass, with ideal contacts, and isn't a resistivity: a real line conducts far less once it's longer than a mean free path, and roughness can scatter its surface's states most.", "method": "Plane-wave PAW DFT in VASP, in r²SCAN, PBEsol and RPBE, at 450 eV, with the datasets N and Cu, about 13 Å of vacuum and no dipole correction. The structure is r²SCAN's, and in PBEsol and RPBE it's scaled evenly to that method's own bulk volume, without being relaxed again. The self-consistent run, which gives the work function, has a Gaussian smearing of 0.06 eV, and k-points that span 96 Å or more. In its fixed potential we took the bands and their slopes at 280 k-points in r²SCAN, on a mesh that is 2 times as fine near the Fermi level. Our own script then continued each level linearly across its cell of that mesh, found the chemical potential at 300 K, and averaged the number of open channels over the electrons' energies. The bulk's values are calculated likewise, along the same direction. The nominal thickness is that of a layer that holds the conductor's atoms at the bulk's mean volume for an atom. The adsorption energy is over the bare film and half of a molecule of N2, at 0 K and with no zero-point energy, so a negative one binds. 1 fΩ m² is 10⁻¹⁵ Ω m², and one quantum is 77.5 µS.", "structure_found_by": "It's a flat cut through the crystal. It keeps r²SCAN's bulk lattice along its plane, in the shortest repeat. PBEsol relaxed all its atoms, both as cut and from a shaken start with no symmetry. The shaken one ended no lower, to within 4 meV, so r²SCAN then relaxed the other. Longer repeats and other packings weren't searched, so it needn't be the lowest form, and a real film might reconstruct or break up. One N atom in each 2 of those repeats was then set on the upper face at 6 places in turn, and the whole film was shaken and relaxed in PBEsol. Those ended up to 0.00 eV apart, and r²SCAN relaxed the lowest, in any symmetry that it nearly had and that cost it no energy. Other coverages, other orders and starts beneath the face weren't tried. The cover has one atom in every 2 repeats of the bare film, or 7.8 per nm². It's perfectly ordered, so it changes the bands but scatters nothing. Its atoms lie 3.6 Å apart, in rows that are 3.6 Å apart and run at 45° to [011] and 0° to [001]. r²SCAN's relaxation has 0.1 eV of smearing, and k-points that span 40 Å or more. With those it also tried a start with parallel moments and one with mixed signs. No moment of 0.1 μB stayed that lowers the cell by 3 meV, so the final runs start with no spin.", "tests": "Our sums gave free electrons' exact conductance within 1% in one, two and three dimensions, but they can miscount at a node or a small gap, usually upwards, unless the mesh there is very fine. Several metals' bulk conductances are within about 1% of those that a second code, our DFT code, gave by another method, and CoSi's and CuAl2's within 3%. A finer mesh moved most tested bulks' by at most about 1%. In seven films, of Cu, Ru, Mo, NiAl, MoP, CoSi and NbAs, a cutoff of 600 eV, 5 Å more vacuum, denser k-points or a finer mesh for the bands moved r²SCAN's conductance by at most 1.1%, its excess energy by 0.4% and its work function by 0.03 eV (0.7%). ", "lab_check": "The conductance hasn't been checked against measurements. The work functions missed our check, on 24 clean faces of ten elements, in films of 1.5 nm or more, against Derry, Kern and Worth's recommended values (as arXiv:1902.07811 quotes them). On average r²SCAN's were 0.28 eV (5.9%) off, PBEsol's 0.20 eV (4.2%) and RPBE's 0.41 eV (8.7%), mostly too low, where our mark was 5%. Their changes between faces were 38 to 43% off, against a mark of 35%, though about 89% had the right sign.", "results": {"r²SCAN": {"ballistic_conductance_along": {"[011]": {"in_quanta_of_2e2_over_h_per_nm_of_width": 9.55, "per_area_of_the_cross_section_per_fOhm_m2": 0.69, "the_bulk's_per_fOhm_m2": 1.17, "over_the_bulk's": 0.587, "over_the_bare_film's": 0.605, "quanta_with_the_chemical_potential_shifted_by_eV": {"-0.2": 9.31, "-0.1": 8.73, "+0.1": 10.1, "+0.2": 10.7}, "conductivity_over_the_bulk's_if_all_states_had_one_lifetime": 0.469}, "[001]": {"in_quanta_of_2e2_over_h_per_nm_of_width": 9.1, "per_area_of_the_cross_section_per_fOhm_m2": 0.657, "the_bulk's_per_fOhm_m2": 1.11, "over_the_bulk's": 0.594, "over_the_bare_film's": 0.647, "quanta_with_the_chemical_potential_shifted_by_eV": {"-0.2": 9.03, "-0.1": 8.36, "+0.1": 9.48, "+0.2": 10.2}, "conductivity_over_the_bulk's_if_all_states_had_one_lifetime": 0.469}}, "density_of_states_at_the_chemical_potential_per_eV_and_atom_of_the_conductor": 0.259, "the_bulk's_density_of_states": 0.282, "mean_of_the_two_faces'_work_functions_eV": 4.65, "adsorption_energy_eV_per_atom": 0.09}, "PBEsol": {"lengths_scaled_by": 0.9966, "ballistic_conductance_along": {"[011]": {"in_quanta_of_2e2_over_h_per_nm_of_width": 9.39, "per_area_of_the_cross_section_per_fOhm_m2": 0.681, "the_bulk's_per_fOhm_m2": 1.18, "over_the_bulk's": 0.575, "over_the_bare_film's": 0.595, "quanta_with_the_chemical_potential_shifted_by_eV": {"-0.2": 9.46, "-0.1": 8.79, "+0.1": 10.1, "+0.2": 10.8}, "conductivity_over_the_bulk's_if_all_states_had_one_lifetime": 0.459}, "[001]": {"in_quanta_of_2e2_over_h_per_nm_of_width": 9.0, "per_area_of_the_cross_section_per_fOhm_m2": 0.652, "the_bulk's_per_fOhm_m2": 1.12, "over_the_bulk's": 0.583, "over_the_bare_film's": 0.639, "quanta_with_the_chemical_potential_shifted_by_eV": {"-0.2": 9.1, "-0.1": 8.42, "+0.1": 9.52, "+0.2": 10.2}, "conductivity_over_the_bulk's_if_all_states_had_one_lifetime": 0.459}}, "density_of_states_at_the_chemical_potential_per_eV_and_atom_of_the_conductor": 0.269, "the_bulk's_density_of_states": 0.295, "mean_of_the_two_faces'_work_functions_eV": 4.71, "adsorption_energy_eV_per_atom": 0.0}, "RPBE": {"lengths_scaled_by": 1.0272, "ballistic_conductance_along": {"[011]": {"in_quanta_of_2e2_over_h_per_nm_of_width": 9.28, "per_area_of_the_cross_section_per_fOhm_m2": 0.652, "the_bulk's_per_fOhm_m2": 1.12, "over_the_bulk's": 0.583, "over_the_bare_film's": 0.595, "quanta_with_the_chemical_potential_shifted_by_eV": {"-0.2": 9.11, "-0.1": 9.01, "+0.1": 9.9, "+0.2": 10.6}, "conductivity_over_the_bulk's_if_all_states_had_one_lifetime": 0.457}, "[001]": {"in_quanta_of_2e2_over_h_per_nm_of_width": 8.87, "per_area_of_the_cross_section_per_fOhm_m2": 0.624, "the_bulk's_per_fOhm_m2": 1.05, "over_the_bulk's": 0.594, "over_the_bare_film's": 0.635, "quanta_with_the_chemical_potential_shifted_by_eV": {"-0.2": 9.06, "-0.1": 8.75, "+0.1": 9.35, "+0.2": 9.98}, "conductivity_over_the_bulk's_if_all_states_had_one_lifetime": 0.457}}, "density_of_states_at_the_chemical_potential_per_eV_and_atom_of_the_conductor": 0.3, "the_bulk's_density_of_states": 0.309, "mean_of_the_two_faces'_work_functions_eV": 4.46, "adsorption_energy_eV_per_atom": 0.58}}, "agreement_on_the_conductance_per_area": {"[011]": {"range_across_methods_as_percent_of_their_mean": 6, "it_is": "below the bulk's in every method"}, "[001]": {"range_across_methods_as_percent_of_their_mean": 5, "it_is": "below the bulk's in every method"}}, "inside_the_film": {"about": "In r²SCAN. The shares of the conductance along [011] weigh each state by its projections on the atoms' spheres, which favour d orbitals.", "layers": 6, "spacings_of_the_top_layers_in_the_bulk_and_here_A": [[1.788, 1.932], [1.788, 1.799], [1.788, 1.801]], "the_cover": {"atoms_per_nm2": 7.8, "height_over_the_conductor's_highest_atom_A": 0.23, "bonds_within_1.25_times_its_shortest_A": {"Cu": [1.8, 1.8, 1.8, 1.8, 2.17]}, "percent_of_the_conductance": 4.3}, "percent_of_the_conductance_by_layer_from_the_top": [["Cu2", 9.9], ["Cu2", 14.6], ["Cu2", 17.8], ["Cu2", 18.5], ["Cu2", 18.0], ["Cu2", 16.9]]}, "structure_in_r²SCAN": {"repeat_A": [[2.5284, 2.5284, 0.0], [-2.5284, 2.5284, 0.0]], "currents'_directions": {"[011]": [1.0, 0.0, 0.0], "[001]": [0.707, 0.707, 0.0]}, "atoms_A": [["Cu", 1.254, 1.252, 7.541], ["Cu", -0.01, -0.012, 9.283], ["Cu", 1.254, 1.252, 11.076], ["Cu", -0.01, -0.012, 12.882], ["Cu", 1.254, 1.252, 14.673], ["Cu", -0.01, -0.012, 16.613], ["Cu", 1.254, 3.781, 7.54], ["Cu", -0.01, 2.516, 9.283], ["Cu", 1.254, 3.781, 11.086], ["Cu", -0.01, 2.516, 12.882], ["Cu", 1.254, 3.781, 14.689], ["Cu", -0.01, 2.516, 16.613], ["N", 1.254, 1.252, 16.842]]}, "notes_on_the_results": {"doubts": ["In r²SCAN the cover is unstable to its molecules at this coverage."]}, "run_times": ["r²SCAN relaxation of a bulk crystal, in VASP (1 atoms): 18 s on 16 vCPUs (AMD EPYC).", "r²SCAN bands of a bulk crystal, in VASP (1 atoms): 175 s on 16 vCPUs (AMD EPYC).", "PBEsol relaxation of a bulk crystal, in VASP, 2 runs (1 atoms): 5 to 10 s each on 16 vCPUs (AMD EPYC).", "PBEsol bands of a bulk crystal, in VASP (1 atoms): 83 s on 16 vCPUs (AMD EPYC).", "RPBE relaxation of a bulk crystal, in VASP, 2 runs (1 atoms): 6 to 14 s each on 16 vCPUs (AMD EPYC).", "RPBE bands of a bulk crystal, in VASP (1 atoms): 78 s on 16 vCPUs (AMD EPYC).", "PBEsol relaxation of a film, in VASP, 9 runs (6 to 13 atoms): 62 to 2,422 s each on 16 vCPUs (AMD EPYC, Intel Xeon).", "r²SCAN relaxation of a film, in VASP, 2 runs (6 to 13 atoms): 300 to 653 s each on 16 vCPUs (AMD EPYC, Intel Xeon).", "r²SCAN single point of a film, in VASP, 5 runs (6 to 13 atoms): 128 to 559 s each on 16 vCPUs (AMD EPYC, Intel Xeon).", "r²SCAN bands of a film, in VASP, 2 runs (6 to 13 atoms): 941 to 3,095 s each on 16 vCPUs (AMD EPYC).", "r²SCAN single point of a bulk crystal, in VASP (1 atoms): 98 s on 16 vCPUs (AMD EPYC).", "PBEsol bands of a film, in VASP, 2 runs (6 to 13 atoms): 354 to 1,226 s each on 16 vCPUs (AMD EPYC, Intel Xeon).", "PBEsol single point of a bulk crystal, in VASP (1 atoms): 50 s on 16 vCPUs (AMD EPYC).", "RPBE bands of a film, in VASP, 2 runs (6 to 13 atoms): 503 to 1,237 s each on 16 vCPUs (AMD EPYC, Intel Xeon).", "RPBE single point of a bulk crystal, in VASP (1 atoms): 128 s on 16 vCPUs (AMD EPYC).", "PBEsol relaxation of a film, in VASP, which ended unfinished, 3 runs (13 atoms): 3,485 to 4,056 s each on 16 vCPUs (AMD EPYC).", "r²SCAN relaxation of a molecule, in VASP, 2 runs (2 atoms): 21 to 35 s each on 16 vCPUs (AMD EPYC).", "r²SCAN single point of a molecule, in VASP (2 atoms): 20 s on 16 vCPUs (AMD EPYC).", "PBEsol single point of a film, in VASP (6 atoms): 151 s on 16 vCPUs (AMD EPYC).", "PBEsol relaxation of a molecule, in VASP, 2 runs (2 atoms): 8 to 25 s each on 16 vCPUs (AMD EPYC, Intel Xeon).", "PBEsol single point of a molecule, in VASP (2 atoms): 11 s on 16 vCPUs (AMD EPYC).", "RPBE single point of a film, in VASP (6 atoms): 118 s on 16 vCPUs (AMD EPYC).", "RPBE relaxation of a molecule, in VASP, 2 runs (2 atoms): 7 to 18 s each on 16 vCPUs (AMD EPYC, Intel Xeon).", "RPBE single point of a molecule, in VASP (2 atoms): 19 s on 16 vCPUs (AMD EPYC)."]}